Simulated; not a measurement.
{"title": "Next cycle's ligand exchange, on α-cristobalite SiO₂(101) with 4.9 single silanols per nm²: first ZnMe₂ binds at O–H and loses Me as CH₄; then H₂O replaces the grafted group's Me with OH, releasing CH₄; and in this step Sn(NMe₂)₄ binds at the grafted group's O–H and loses NMe₂ as HNMe₂", "sort": "next cycle's ligand exchange", "process": "Steps of this sort occur in a precursor's half-cycle of atomic layer deposition. These molecules and this surface are one of many combinations that were calculated for comparison, and need not be a working process.", "equation": "Zn–O–H* + Sn(NMe₂)₄ → Zn–O–Sn(NMe₂)₃* + HNMe₂", "notation": "A star marks what is bound to the surface. The atoms before a grafted atom count the surface's hydrogens that its ligands have taken, and it may be bonded to more. Me is methyl and NMe₂ is dimethylamido.", "surface": "α-cristobalite SiO₂(101) with 4.9 single silanols per nm², carrying the product of O–H* + ZnMe₂ → O–ZnMe* + CH₄, and then of O–ZnMe* + H₂O → O–Zn(OH)* + CH₄. Its Zn atom is bonded to one O and one OH of the face's own", "molecules": ["ZnMe₂, dimethylzinc", "H₂O, water", "Sn(NMe₂)₄, tetrakis(dimethylamido)tin (TDMASn)", "HNMe₂, dimethylamine"], "series": [{"series": "on α-cristobalite SiO₂(101) with 4.9 single silanols per nm²: first ZnMe₂ binds at O–H and loses Me as CH₄; then H₂O replaces the grafted group's Me with OH, releasing CH₄; and in this step M(NMe₂)₄ binds at the grafted group's O–H and loses NMe₂ as HNMe₂", "what_changes": "the central atom M", "here": "Sn"}, {"series": "on α-cristobalite SiO₂(101) with 4.9 single silanols per nm², at a grafted M–OH: Sn(NMe₂)₄ binds at O–H and loses NMe₂ as HNMe₂", "what_changes": "the hydroxide or amide that is grafted beneath", "here": "Zn(OH)"}], "method": {"slab": "The slab was cut from the bulk crystal, with two sheets of tetrahedra. Its lowest layers are held at the bulk's places, and their cut bonds are capped with H. Its top was annealed with the learned potential PET-MAD-S 1.6, and r²SCAN+rVV10 then chose among several forms. The cell has r²SCAN+rVV10's own lattice constants. For this record DFT relaxed all but the 40 held atoms of the slab's 114 (ZnSi₃₂H₁₆O₆₅), in a periodic cell of 12.86 by 12.86 Å at 99° (1.63 nm²) that is 27.5 Å high. Any DFT that went into making the slab beforehand, as for its lattice constants, was done in our DFT code, another plane-wave PAW code.", "dft": "Plane-wave PAW DFT in VASP 6.6.1, with a cutoff of 500 eV, the Γ point alone, Gaussian smearing of 0.01 eV and a dipole correction. Each gas is one molecule in a box, at the same cutoff. The PAW datasets are VASP's C_GW_new, H_GW, N_GW_new, O_GW_new, Si, Sn_d and Zn_GW, whose projectors are applied in real space on slabs. Structures were converged on r²SCAN+rVV10's own forces, to 0.03 eV/Å unless a doubt says otherwise, by our optimiser, in which a learned potential only chooses the next point. Each energy is then a single point from a fresh start, with its total moment held at a whole number. Where a closed shell on a slab had orbitals that polarise easily, or a narrow gap, a start with opposed moments was tried too, and a triplet if that won, if the gap was narrow or, in r²SCAN+rVV10, if one atom had filled and empty levels close together. A molecule with a small gap was tried at other total moments. Other methods began from r²SCAN+rVV10's moments, and on a slab kept an open shell's total. The lowest state is given, and that search can miss a lower one. The values in HSE06-D3(BJ), rev-vdW-DF2 and RPBE are such single points on r²SCAN+rVV10's structures, and not those methods' own minima or saddles. RPBE has no dispersion term, so can put a state that dispersion binds, as it does a large adsorbed molecule, far too high. Short launches in RPBE start each run, seed its spins, and print the charges of r²SCAN+rVV10's orbitals, which they then hold still. Their energies and forces, of which VASP can warn, aren't used.", "search": "Paths were searched with the potential PET-MAD (PET-MAD-S 1.6, learned from r²SCAN without spin), with D3(BJ) added. From 2 choices of reacting atoms it relaxed 224 poses with the bonds half made, tried to climb from 32 of them to saddles, and drove the bonds from 20 other starts, and found 39 paths, repeats included. A second learned potential made 189 further searches for saddles and relaxed 200 poses of the adsorbed gas. 6 of the lowest paths were then tried in DFT. The record gives one that runs downhill from the gas if there is one, and otherwise the lowest, preferring those without side reactions. Each saddle has a negative curvature in DFT, and was followed down on both sides. A lower path, or another reaction altogether, may exist. Any barrier between the gas and the path's start wasn't searched for in DFT.", "zero_point_terms": "They are harmonic, from the vibrations of 16 atoms at and around the reacting bonds, with all the others held. Each is for r²SCAN+rVV10's own states, and needn't suit a method whose value is between others. None is given for a value whose free molecule isn't wholly among those atoms. DFT's are from central differences of 0.03 Å, which soften the turning of an X–H, so that a free H₂'s or HF's reads up to about 200i cm⁻¹. "}, "known_errors": ["This sort of step missed our check against measurements. Against 4 measured apparent activation energies, of silanes with silica's OH and of water with Al–CH₃, with zero-point terms added, r²SCAN+rVV10 was off by 0.27 eV on average (31% of their mean size), and too low in 2. On the same structures the error was 0.26 eV (30%) in HSE06-D3(BJ), 0.28 eV (33%) in rev-vdW-DF2, 0.48 eV (56%) in RPBE. Of 5 differences over 0.3 eV between those cases, r²SCAN+rVV10 had the right sign in 3, and was off by 0.45 eV (55%) on average. One reference was measured in supercritical CO₂, and one is our slope through two measured rates. No barrier of a metal precursor, or on a nitride, was checked. As a rough test of energies, one molecule's ligand exchanges in r²SCAN+rVV10 released this share of a whole cycle's measured heat, which includes the film's condensation: 72% for Al₂O₃. These checks, and any counts of repeated searches, are from calculations in our DFT code, another code. On our DFT code's structures for 81 cases, VASP's barriers and energies differed from that code's by a mean 0.016 eV in r²SCAN+rVV10 (1.4% of their mean size), by 0.009 eV or less in HSE06-D3(BJ) and RPBE (under 1%), and by 0.031 eV in rev-vdW-DF2 (3%). In the 38 quickest of 64 cases that were repeated whole, r²SCAN+rVV10's values differed by a median 0.013 eV (1%). But three of those searches ended with another path or site, and had values up to fourfold, or 1.5 eV, apart.", "In 97 random steps of this kind, searched with one potential, a second search with twice the tries found a path more than 0.1 eV lower, or one with no barrier, in 16, where barriers averaged 0.9 eV. Three slower ones hadn't ended, and neither search can find a mechanism that wasn't among its routes.", "In our DFT code, a finer k-mesh moved barriers and reaction energies by under 0.01 eV on average (under 1%), and by 0.17 eV at most.", "Energies are electronic ones, extrapolated to no smearing, with no zero-point, thermal or entropy terms and no spin–orbit coupling. They hold for this slab and coverage, and the slab's size wasn't varied for this case."], "doubts": ["Some of these results are doubtful; see the notes after them."], "reacting_bonds": {"site_and_mechanism": "at an OH bonded to one Zn, with that group's own hydrogen", "bonds_to_form": ["H114–N126", "Sn115–O113"], "bonds_to_break": ["O113–H114"], "bonds_free_to_break_or_stay": ["Sn115–N126"]}, "outcome": "One saddle was found on the path. The path's largest rise is from the path's end to the products apart.", "values": [{"quantity": "barrier", "definition": "The energy of the saddle less that of the adsorbed complex. The path itself starts 0.17 eV above the latter, and no barrier between those two was calculated.", "eV": {"r²SCAN+rVV10": 0.38, "HSE06-D3(BJ)": 0.44, "rev-vdW-DF2": 0.37, "RPBE": 0.14}, "agreement": "The slab's 3 methods with dispersion span 0.07 eV, or 18% of r²SCAN+rVV10's value.", "zero_point_term_to_add_eV": {"r²SCAN+rVV10": -0.09}}, {"quantity": "saddle's energy from the gas", "definition": "The energy of the saddle less that of the reactants apart. It's negative where the saddle lies below the gas's level.", "eV": {"r²SCAN+rVV10": -1.53, "HSE06-D3(BJ)": -1.38, "rev-vdW-DF2": -1.35, "RPBE": -0.06}, "agreement": "The slab's 3 methods with dispersion agree on the sign, and span 0.18 eV, or 12% of r²SCAN+rVV10's value. RPBE, without dispersion, has the same sign as r²SCAN+rVV10."}, {"quantity": "reverse barrier", "definition": "The energy of the saddle less that of the path's end.", "eV": {"r²SCAN+rVV10": 0.48, "HSE06-D3(BJ)": 0.49, "rev-vdW-DF2": 0.46, "RPBE": 0.52}, "agreement": "The slab's 3 methods with dispersion span 0.03 eV, or 6% of r²SCAN+rVV10's value.", "zero_point_term_to_add_eV": {"r²SCAN+rVV10": -0.16}}, {"quantity": "largest rise", "definition": "Each method's own largest rise from one state to a later one, between the reactants and the products, among the states that it calculated. In r²SCAN+rVV10 it's from the path's end to the products apart.", "eV": {"r²SCAN+rVV10": 0.86, "HSE06-D3(BJ)": 0.75, "rev-vdW-DF2": 0.77, "RPBE": 0.14}, "agreement": "The slab's 3 methods with dispersion span 0.11 eV, or 13% of r²SCAN+rVV10's value.", "zero_point_term_to_add_eV": {"r²SCAN+rVV10": -0.08}}, {"quantity": "adsorption energy", "definition": "The energy of the adsorbed complex less that of the reactants apart. It's negative where the gas binds, before it reacts. Only places near the reacting sites were searched.", "eV": {"r²SCAN+rVV10": -1.91, "HSE06-D3(BJ)": -1.82, "rev-vdW-DF2": -1.72, "RPBE": -0.2}, "agreement": "The slab's 3 methods with dispersion agree on the sign, and span 0.19 eV, or 10% of r²SCAN+rVV10's value. RPBE, without dispersion, has the same sign as r²SCAN+rVV10."}, {"quantity": "reaction energy", "definition": "The energy of the products apart less that of the reactants apart. It's negative where the step releases energy. The surface after was relaxed from this path's end, and may not be in its lowest form.", "eV": {"r²SCAN+rVV10": -1.15, "HSE06-D3(BJ)": -1.11, "rev-vdW-DF2": -1.04, "RPBE": -0.72}, "agreement": "The slab's 3 methods with dispersion agree on the sign, and span 0.11 eV, or 10% of r²SCAN+rVV10's value. RPBE, without dispersion, has the same sign as r²SCAN+rVV10."}, {"quantity": "reaction energy to the lowest product found", "definition": "The same equation's energy, to the lowest product of a separate search over sites and conformers, which a learned potential proposed and DFT relaxed. No path to that product was calculated. This case's series take this value. Its route or site, before it relaxed: at an OH on Zn, with the proton of a neighbour, an OH bonded to one Si and one Zn, with the protons on and beside the graft free to move. In it O104 is bonded to Si81, Zn112 and Sn115; O105 is bonded to H109 and Si82; H109 is bonded to O105; O113 is bonded to H114, Sn115 and Zn112; H114 is bonded to O113; Sn115 is bonded to N144, N126, O113, N135 and O104.", "eV": {"r²SCAN+rVV10": -1.89, "HSE06-D3(BJ)": -1.77, "rev-vdW-DF2": -1.67, "RPBE": -0.72}, "agreement": "The slab's 3 methods with dispersion agree on the sign, and span 0.22 eV, or 12% of r²SCAN+rVV10's value. RPBE, without dispersion, has the same sign as r²SCAN+rVV10."}, {"quantity": "reaction energy before anything leaves", "definition": "The energy of the path's end less that of the reactants apart.", "eV": {"r²SCAN+rVV10": -2.01, "HSE06-D3(BJ)": -1.87, "rev-vdW-DF2": -1.81, "RPBE": -0.57}, "agreement": "The slab's 3 methods with dispersion agree on the sign, and span 0.20 eV, or 10% of r²SCAN+rVV10's value. RPBE, without dispersion, has the same sign as r²SCAN+rVV10."}, {"quantity": "desorption energy of what leaves", "definition": "The energy of the products apart less that of the path's end. It includes the surface's relaxation afterwards, and no barrier to it was searched for.", "eV": {"r²SCAN+rVV10": 0.86, "HSE06-D3(BJ)": 0.75, "rev-vdW-DF2": 0.77, "RPBE": -0.15}, "agreement": "The slab's 3 methods with dispersion agree on the sign, and span 0.11 eV, or 13% of r²SCAN+rVV10's value. RPBE, without dispersion, has the opposite sign to r²SCAN+rVV10.", "zero_point_term_to_add_eV": {"r²SCAN+rVV10": -0.08}}], "rate_constants": {"about": "log₁₀ of rates in s⁻¹ over one saddle at one site, by harmonic transition-state theory. Each takes its method's energies, and r²SCAN+rVV10's quantum vibrations of the atoms that the zero-point terms cover, with those under 50 cm⁻¹ raised to that. The spread is that of the methods with dispersion. It isn't the whole error, since tunnelling, other paths, anharmonic motion and the other atoms' entropy are left out. None is given where a barrier is too low for the theory, or from a molecule that the method binds by under 3kT. They haven't been checked against measurements, and aren't rates of growth or etching.", "tables": [{"of": "From the adsorbed complex over the saddle. The molecule can desorb instead, so this doesn't rank gases by how readily they react. The products lie above this saddle, so the whole step can be far slower.", "rates": [{"celsius": 100, "log10_per_second": {"r²SCAN+rVV10": 8.4, "HSE06-D3(BJ)": 7.6, "rev-vdW-DF2": 8.5, "RPBE": 11.6}, "spread_in_decades": 0.9}, {"celsius": 200, "log10_per_second": {"r²SCAN+rVV10": 9.2, "HSE06-D3(BJ)": 8.6, "rev-vdW-DF2": 9.3, "RPBE": 11.8}, "spread_in_decades": 0.7}, {"celsius": 300, "log10_per_second": {"r²SCAN+rVV10": 9.8, "HSE06-D3(BJ)": 9.2, "rev-vdW-DF2": 9.8, "RPBE": 11.9}, "spread_in_decades": 0.6}, {"celsius": 400, "log10_per_second": {"r²SCAN+rVV10": 10.2, "HSE06-D3(BJ)": 9.7, "rev-vdW-DF2": 10.2, "RPBE": 12.0}, "spread_in_decades": 0.5}]}, {"of": "Backwards from the path's end over the saddle. The molecule can desorb instead, so this doesn't rank gases by how readily they react.", "rates": [{"celsius": 100, "log10_per_second": {"r²SCAN+rVV10": 8.0, "HSE06-D3(BJ)": 7.9, "rev-vdW-DF2": 8.3, "RPBE": null}, "spread_in_decades": 0.4}, {"celsius": 200, "log10_per_second": {"r²SCAN+rVV10": 9.0, "HSE06-D3(BJ)": 8.9, "rev-vdW-DF2": 9.2, "RPBE": null}, "spread_in_decades": 0.3}, {"celsius": 300, "log10_per_second": {"r²SCAN+rVV10": 9.6, "HSE06-D3(BJ)": 9.6, "rev-vdW-DF2": 9.8, "RPBE": null}, "spread_in_decades": 0.2}, {"celsius": 400, "log10_per_second": {"r²SCAN+rVV10": 10.1, "HSE06-D3(BJ)": 10.0, "rev-vdW-DF2": 10.2, "RPBE": null}, "spread_in_decades": 0.2}]}]}, "notes": ["In the search for the lowest product the protons around the graft could move. So its bridging O usually keeps an H, with a neighbouring group having lost one instead, and the graft can gain a further bond to the surface. The equation shows neither.", "HSE06-D3(BJ)'s exact exchange is on VASP's coarser grid (PRECFOCK = Fast). "], "states": {"about": "All of these are r²SCAN+rVV10's, unless a key names another method. An atom's number is its place in the cell, and a bonded neighbour is any atom within about 1.3 times the sum of the covalent radii, which at a saddle can be a mere contact. Energies count from the surface before the step, with any arriving gas far away. An imaginary wavenumber is from DFT's curvature along a direction that the optimiser's model gave, so its size is roughly a lower limit. Stiff vibrations are the harmonic ones above 1300 cm⁻¹, of the atoms around the reacting bonds alone. A slab's gap and edges are those of the whole thin slab at its k-points, surface states and underside included, so they aren't the material's own. Where a molecule has no bound empty level, its LUMO is a state of its box. The dipole is the whole cell's, and is positive where its positive end is on top. Bader's charges are from VASP's smooth valence density, in basins that critic2 found, and in tests lay up to 0.23 e from those of our DFT code (about 6% of Si's, and 10% of H's). ", "in_order": [{"state": "the surface before the step", "is": "a minimum", "lengths_Å": {"O113–H114": 0.96}, "stiff_vibrations_per_cm": [3832], "bonded_neighbours_Å": {"O113": "H114 0.96, Zn112 1.81", "H114": "O113 0.96"}, "bader_charges_e": {"O113": -1.28, "H114": 0.66}, "gap_eV": {"r²SCAN+rVV10": 5.6, "HSE06-D3(BJ)": 6.74}, "band_edges_from_the_vacuum_eV": {"r²SCAN+rVV10": {"highest_filled": -7.45, "lowest_empty": -1.85}, "HSE06-D3(BJ)": {"highest_filled": -8.38, "lowest_empty": -1.64}}, "dipole_e_Å": -0.08}, {"state": "the arriving gas", "is": "a molecule of SnC₈H₂₄N₄", "lengths_Å": {"Sn115–N126": 2.04}, "bonded_neighbours_Å": {"Sn115": "N117 2.04, N144 2.04, N126 2.04, N135 2.04", "N126": "C127 1.45, C125 1.45, Sn115 2.04"}, "bader_charges_e": {"Sn115": 2.08, "N126": -1.27}, "homo_lumo_gap_eV": {"r²SCAN+rVV10": 3.87, "HSE06-D3(BJ)": 4.81}}, {"state": "the adsorbed complex", "is": "a minimum off the path, the lowest that was found with the gas whole, which may lie at another site", "energy_eV": -1.91, "lengths_Å": {"Sn115–N126": 2.03, "N144–Zn112": 2.1, "N117–H108": 1.6}, "bonded_neighbours_Å": {"H108": "O104 1.04", "Zn112": "O98 1.85, O113 1.87, O104 2.17, N144 2.10", "Sn115": "N126 2.03, N135 2.03, N117 2.09, N144 2.10", "N117": "C116 1.47, C118 1.47, Sn115 2.09", "N126": "C127 1.46, C125 1.46, Sn115 2.03", "N144": "C143 1.48, C145 1.48, Sn115 2.10, Zn112 2.10"}, "bader_charges_e": {"H108": 0.65, "Zn112": 1.3, "Sn115": 2.05, "N117": -1.22, "N126": -1.3, "N144": -1.23, "sum over the atoms from the gas": 0.27}, "gap_eV": {"r²SCAN+rVV10": 3.69, "HSE06-D3(BJ)": 4.8}, "dipole_e_Å": 1.19, "other_bonds_since_the_reactants": "Zn112–N144 formed"}, {"state": "the path's start", "is": "a minimum", "energy_eV": -1.74, "lengths_Å": {"H114–N126": 2.05, "Sn115–O113": 2.33, "O113–H114": 0.98, "Sn115–N126": 2.08}, "other_bonds_since_the_reactants": "Zn112–N117 formed"}, {"state": "the saddle", "is": "a saddle", "energy_eV": -1.53, "lengths_Å": {"H114–N126": 1.35, "Sn115–O113": 2.17, "O113–H114": 1.18, "Sn115–N126": 2.19}, "angles_deg": {"O113–H114–N126": 143, "Sn115–N126–H114": 73, "H114–O113–Sn115": 76, "N126–Sn115–O113": 67}, "imaginary_wavenumber_per_cm": 988, "bonded_neighbours_Å": {"O113": "H114 1.18, Zn112 1.92, Sn115 2.17", "H114": "O113 1.18, N126 1.35", "Sn115": "N144 2.03, N135 2.06, N117 2.18, N126 2.19, O113 2.17", "N126": "H114 1.35, C127 1.46, C125 1.46, Sn115 2.19"}, "bader_charges_e": {"O113": -1.28, "H114": 0.57, "Sn115": 2.15, "N126": -1.24}, "gap_eV": {"r²SCAN+rVV10": 3.5, "HSE06-D3(BJ)": 4.49}, "dipole_e_Å": 0.51, "other_bonds_since_the_reactants": "Zn112–N117 formed"}, {"state": "the path's end", "is": "a minimum", "energy_eV": -2.01, "lengths_Å": {"H114–N126": 1.03, "Sn115–O113": 2.01, "O113–H114": 1.92, "Sn115–N126": 2.38}, "bonded_neighbours_Å": {"O113": "Zn112 1.90, Sn115 2.01", "H114": "N126 1.03", "Sn115": "O113 2.01, N144 2.02, N135 2.06, N117 2.22, N126 2.38", "N126": "H114 1.03, C125 1.47, C127 1.47, Sn115 2.38"}, "bader_charges_e": {"O113": -1.25, "H114": 0.5, "Sn115": 2.18, "N126": -1.22}, "gap_eV": {"r²SCAN+rVV10": 3.42, "HSE06-D3(BJ)": 4.44}, "dipole_e_Å": 0.59, "other_bonds_since_the_reactants": "Zn112–N117 formed"}, {"state": "the surface after the step", "is": "a minimum", "lengths_Å": {"Sn115–O113": 1.95}, "bonded_neighbours_Å": {"O113": "Zn112 1.94, Sn115 1.95", "Sn115": "O113 1.95, N135 2.02, N144 2.03, N117 2.14"}, "bader_charges_e": {"O113": -1.23, "Sn115": 2.11}, "gap_eV": {"r²SCAN+rVV10": 3.5, "HSE06-D3(BJ)": 4.55}, "band_edges_from_the_vacuum_eV": {"r²SCAN+rVV10": {"highest_filled": -4.96, "lowest_empty": -1.47}, "HSE06-D3(BJ)": {"highest_filled": -5.64, "lowest_empty": -1.09}}, "dipole_e_Å": 0.87, "other_bonds_since_the_reactants": "Zn112–N117 formed"}, {"state": "the leaving gas", "is": "a molecule of C₂H₇N", "lengths_Å": {"H114–N126": 1.01}, "bonded_neighbours_Å": {"H114": "N126 1.01", "N126": "H114 1.01, C125 1.45, C127 1.45"}, "bader_charges_e": {"H114": 0.4, "N126": -1.14}, "homo_lumo_gap_eV": {"r²SCAN+rVV10": 5.13, "HSE06-D3(BJ)": 5.61}}]}, "structures": {"about": "Positions in Å of the reacting groups and the atoms that hold them, with the vacuum along +z. The slab is periodic in its plane, so two bonded atoms may be printed a cell apart. The minima and saddles are r²SCAN+rVV10's.", "the path's start": "Zn112 2.75 11.78 14.95; O113 2.82 13.67 15.46; H114 3.66 14.02 15.12; Sn115 3.86 13.21 17.50; C116 2.01 10.77 17.46; N117 3.26 11.24 16.82; C118 4.30 10.21 16.93; H119 2.16 10.51 18.52; H120 1.64 9.88 16.94; H121 1.25 11.55 17.41; H122 5.23 10.56 16.49; H123 3.98 9.30 16.40; H124 4.50 9.94 17.98; C125 5.36 15.55 16.34; N126 5.33 14.09 16.31; C127 6.67 13.53 16.26; H128 4.35 15.96 16.36; H129 5.86 15.93 15.43; H130 5.92 15.96 17.20; H131 7.31 13.83 17.10; H132 6.63 12.43 16.24; H133 7.16 13.85 15.33; C134 4.52 11.77 20.13; N135 5.03 12.63 19.09; C136 6.03 13.54 19.61; H137 4.09 12.32 20.98; H138 3.74 11.11 19.75; H139 5.32 11.13 20.54; H140 5.69 14.08 20.51; H141 6.30 14.29 18.86; H142 6.96 13.01 19.89; C143 1.08 14.53 17.76; N144 2.26 14.05 18.44; C145 2.53 14.81 19.65; H146 0.83 13.90 16.90; H147 1.17 15.56 17.39; H148 0.22 14.50 18.45; H149 3.45 14.45 20.13; H150 1.71 14.68 20.37; H151 2.64 15.89 19.46", "the saddle": "Zn112 2.69 11.91 14.95; O113 2.83 13.76 15.44; H114 3.87 14.32 15.45; Sn115 3.57 13.46 17.46; C116 1.87 10.89 17.48; N117 3.12 11.40 16.88; C118 4.20 10.42 17.04; H119 1.99 10.67 18.55; H120 1.55 9.98 16.97; H121 1.07 11.63 17.38; H122 5.14 10.82 16.66; H123 3.95 9.50 16.49; H124 4.35 10.15 18.10; C125 4.74 16.16 16.50; N126 4.87 14.73 16.25; C127 6.24 14.35 15.91; H128 3.69 16.41 16.68; H129 5.10 16.74 15.64; H130 5.32 16.49 17.38; H131 6.95 14.56 16.72; H132 6.29 13.28 15.68; H133 6.57 14.91 15.03; C134 4.47 12.14 20.03; N135 4.91 13.00 18.95; C136 5.87 13.97 19.40; H137 4.09 12.71 20.90; H138 3.67 11.47 19.71; H139 5.30 11.51 20.39; H140 5.53 14.55 20.28; H141 6.11 14.69 18.62; H142 6.82 13.48 19.70; C143 0.82 14.76 17.69; N144 1.98 14.29 18.43; C145 2.27 15.10 19.59; H146 0.60 14.11 16.85; H147 0.95 15.78 17.29; H148 -0.05 14.77 18.36; H149 3.16 14.74 20.11; H150 1.43 15.06 20.30; H151 2.43 16.17 19.34", "the path's end": "Zn112 2.65 11.95 14.96; O113 2.79 13.79 15.40; H114 4.26 15.03 15.41; Sn115 3.39 13.66 17.31; C116 1.83 10.96 17.51; N117 3.06 11.50 16.91; C118 4.18 10.57 17.11; H119 1.94 10.77 18.59; H120 1.56 10.01 17.03; H121 1.01 11.66 17.38; H122 5.11 11.01 16.73; H123 3.99 9.63 16.56; H124 4.33 10.31 18.16; C125 4.72 16.64 16.56; N126 4.84 15.21 16.24; C127 6.22 14.80 15.93; H128 3.67 16.89 16.70; H129 5.15 17.26 15.76; H130 5.26 16.86 17.49; H131 6.85 14.88 16.81; H132 6.21 13.75 15.60; H133 6.64 15.42 15.13; C134 4.37 12.46 19.86; N135 4.78 13.36 18.80; C136 5.64 14.39 19.31; H137 3.96 12.99 20.74; H138 3.60 11.76 19.52; H139 5.23 11.86 20.22; H140 5.21 14.91 20.19; H141 5.86 15.15 18.56; H142 6.61 13.97 19.64; C143 0.55 14.77 17.63; N144 1.81 14.49 18.28; C145 1.95 15.13 19.57; H146 0.49 14.27 16.67; H147 0.41 15.85 17.45; H148 -0.29 14.44 18.25; H149 2.93 14.90 20.01; H150 1.18 14.79 20.27; H151 1.86 16.23 19.49"}, "notes_on_the_results": {"doubts": ["In the adsorbed complex, from which the barrier counts, the gas is bonded to Zn112 and not to the reacting site. By the saddle that hold has given way to Zn112–N117, and the value includes that change.", "This path's product lies 0.7 eV above the lowest that was found in r²SCAN+rVV10, so the rise to it is this path's alone, and the step's may be far lower.", "The prepared hydroxide is metastable. "]}, "run_times": ["search for the lowest product with the learned potential PET-MAD and D3(BJ), 3 runs (119 to 151 atoms): 494 to 1,124 s each on 16 vCPUs (AMD EPYC).", "first guesses at the step's saddles with the learned potential PET-MAD and D3(BJ), 3 runs (119 to 151 atoms): 381 to 758 s each on 16 vCPUs (AMD EPYC).", "relaxations with a learned potential, and not DFT, 4 runs (114 to 151 atoms): 47 to 57 s each on one shared H100.", "checks of the proposed structures with the learned potential PET-MAD and D3(BJ), 4 runs (119 to 151 atoms): 53 to 611 s each on 8 vCPUs (AMD EPYC).", "r²SCAN+rVV10 relaxation in VASP, with the learned potential PET-MAD choosing the steps, 21 runs (112 to 151 atoms): 327 to 3,422 s each on 32 vCPUs (AMD EPYC, Intel Xeon).", "r²SCAN+rVV10 single point in VASP, after a rough start in RPBE, 24 runs (112 to 151 atoms): 272 to 1,125 s each on 32 vCPUs (AMD EPYC, Intel Xeon).", "r²SCAN+rVV10 relaxation of a molecule in VASP, with the learned potential PET-MAD choosing the steps, 7 runs (3 to 37 atoms): 92 to 3,261 s each on 8 vCPUs (AMD EPYC, Intel Xeon).", "r²SCAN+rVV10 single point of a molecule in VASP, after a rough start in RPBE, 5 runs (3 to 37 atoms): 86 to 3,541 s each on 8 vCPUs (AMD EPYC, Intel Xeon).", "search for the step's paths with the learned potential PET-MAD and D3(BJ) (151 atoms): 7,407 s on 16 vCPUs (AMD EPYC).", "searches for saddles and their ends with a learned potential, and not DFT, 3 runs (151 atoms): 31 to 302 s each on one shared H100.", "turning groups about their bonds, with no energies: 4 s on 4 vCPUs (AMD EPYC).", "r²SCAN+rVV10 search for saddles and their ends in VASP, with the learned potential PET-MAD choosing the steps (151 atoms): 12,143 s on 32 vCPUs (AMD EPYC).", "relaxations with the learned potential PET-MAD and D3(BJ), 2 runs (141 atoms): 94 to 243 s each on 16 vCPUs (AMD EPYC, Intel Xeon).", "rev-vdW-DF2 single point in VASP, after a rough start in RPBE, 6 runs (114 to 151 atoms): 274 to 1,054 s each on 16 vCPUs (AMD EPYC, Intel Xeon).", "RPBE single point in VASP, after a rough start in RPBE, 6 runs (114 to 151 atoms): 258 to 737 s each on 16 vCPUs (AMD EPYC, Intel Xeon).", "HSE06-D3(BJ) single point in VASP, after a rough start in RPBE, 6 runs (114 to 151 atoms): 483 to 1,037 s each on 32 vCPUs (AMD EPYC, Intel Xeon).", "rev-vdW-DF2 single point of a molecule in VASP, after a rough start in RPBE, 2 runs (10 to 37 atoms): 44 to 3,101 s each on 8 vCPUs (AMD EPYC, Intel Xeon).", "RPBE single point of a molecule in VASP, after a rough start in RPBE, 2 runs (10 to 37 atoms): 24 to 1,656 s each on 8 vCPUs (AMD EPYC, Intel Xeon).", "HSE06-D3(BJ) single point of a molecule in VASP, after a rough start in RPBE, 2 runs (10 to 37 atoms): 53 to 210 s each on 8 vCPUs (AMD EPYC).", "r²SCAN+rVV10 force constants by finite differences in VASP, 5 runs (114 to 151 atoms): 2,879 to 17,218 s each on 32 vCPUs (AMD EPYC, Intel Xeon).", "r²SCAN+rVV10 force constants by finite differences in VASP, 2 runs (10 to 37 atoms): 2,309 to 10,683 s each on 8 vCPUs (AMD EPYC)."]}